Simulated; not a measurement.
{"formula": "Sc3SnC", "space_group": "Pm-3m", "property": "core-level shift in X-ray photoemission", "of": {"line": "Sc 2p", "reference": "scandium, in space group 194"}, "method": {"name": "r²SCAN without spin–orbit coupling, with a core electron lifted to the Fermi level on one atom in a supercell of 40 atoms, and the valence electrons relaxed (ΔSCF). Our own script subtracts the reference crystal's result", "program": "VASP 6.6.1", "known_error": "In our tests on 43 lines of metals it missed the measured shifts by 0.3 eV on average, and Pd's and Pt's in intermetallics were about 0.6 too high."}, "notes": ["A positive shift is a higher binding energy than the reference's. The initial-state part is from the level's depth in the ground state, and the screening part is positive where the hole is screened less well than in the reference. Satellites, vibrations and surfaces are left out.", "The level's depth is from the crystal's own cell, and the screening part from two runs of the supercell with the same settings, with the hole and without. There the hole's atom is a species of its own, and the others may have softer PAW files.", "The reference was calculated at its measured structure."], "values": {"binding_energy_from_the_fermi_level_eV": 398.63, "binding_energy_shift_eV": 0.33, "initial_state_part_eV": 0.15, "screening_part_eV": 0.19, "counted_from": "the Fermi level", "reference_counted_from": "the Fermi level"}, "structure": {"cell": {"a": 4.523}, "sites": [["Sc", "3c", 0, 0.5, 0.5], ["Sn", "1a", 0, 0, 0], ["C", "1b", 0.5, 0.5, 0.5]], "relaxed_in": "r²SCAN", "starting_structure": "a calculated one from the Materials Project"}, "ground_state": {"method": "r²SCAN", "program": "our DFT code", "energy_above_hull_meV_per_atom": 0, "magnetic_order": "none"}, "run_times": {"this_property": ["VASP, r²SCAN ground state with its core levels, 2 runs: 26 s (2 atoms, 5,200 k-points) and 29 s (5 atoms, 11×11×11 k-mesh) on 16 vCPUs (AMD EPYC).", "VASP, r²SCAN ΔSCF core-level binding energy from a ground state and a core-hole run, 2 runs: 8.3 min (40 atoms, 32 k-points) and 11 min (36 atoms, 48 k-points) on 16 vCPUs.", "Together these used 5.4 vCPU-hours.", "Its runs, timed or not, include those on its reference."]}}